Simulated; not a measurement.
{"formula": "NiSbTe3", "space_group": "C2/m", "property": "orbital make-up of the electronic states", "method": {"name": "r²SCAN+rVV10, with Löwdin's projections of the states", "program": "our DFT code", "known_error": "In our tests on 61 crystals, our DFT code and VASP agreed within 0.05 eV on a centre and 1 point on a share nine times in ten, but another choice of orbitals often changes a share by 10 to 60% of itself, and typically moves a centre by 0.1 eV, or by 0.3 for an early metal's d and 0.7 for a metal's p."}, "notes": ["Our DFT code projects the states on free atoms' orbitals, made orthogonal by Löwdin's method, and our own script averages over energy, so counts and shares are approximate.", "A shell's centre is the mean energy of the middle 80% of its filled states, over all its element's atoms, and its marks are the means around their 10% and 90% points. Its count includes its share of the bonds, so a formally empty shell has one too.", "Energies are from the Fermi level, and states are counted down to −12 eV, or −17 for Sb 5s, Sb 5p, Te 5s and Te 5p. A shell may have gaps between its marks, so its centre is a mean and needn't be a level. Weight in a distant band can pull a mark far out, and the centre too.", "Densities of states are of both spins, and are converged to about 5%, except beside narrow peaks and in dips. Those at the Fermi level are averaged over about 0.1 eV, so beside a steep edge they take in its tail.", "The rest of the states lies in shells that aren't named, such as most elements' outer s, or in no orbital, as between the atoms. Most metals' empty p shells aren't projected on, so their neighbours' counts and shares take in part of that weight.", "These states are calculated without spin–orbit coupling, which would split Sb 5p and Te 5p."], "structure": {"cell": {"a": 11.977, "b": 3.931, "c": 11.576, "beta": 101.46}, "sites": [["Ni", "4i", 0.2206, 0, 0.1372], ["Sb", "4i", 0.0148, 0, 0.6334], ["Te", "4i", 0.1559, 0, 0.9104], ["Te", "4i", 0.3093, 0, 0.3599], ["Te", "4i", 0.4108, 0, 0.8308]], "relaxed_in": "r²SCAN+rVV10", "starting_structure": "a calculated one from the Alexandria database"}, "values": {"filled_shells": {"Ni 3d": {"electrons_per_atom": 8.8, "centre_eV": -2.57, "lower_mark_eV": -4.0, "upper_mark_eV": -1.5}, "Sb 5s": {"electrons_per_atom": 1.9, "centre_eV": -9.31, "lower_mark_eV": -12.9, "upper_mark_eV": -3.5}, "Sb 5p": {"electrons_per_atom": 3.0, "centre_eV": -3.72, "lower_mark_eV": null, "upper_mark_eV": -1.3}, "Te 5s": {"electrons_per_atom": 1.9, "centre_eV": -11.71, "lower_mark_eV": -13.3, "upper_mark_eV": -7.1}, "Te 5p": {"electrons_per_atom": 4.2, "centre_eV": -3.45, "lower_mark_eV": -6.3, "upper_mark_eV": -1.0}}, "states_at_the_fermi_level_per_eV_per_atom": 0.51, "mean_states_per_eV_per_atom_in_ranges_from_the_fermi_level": {"−1.5 to 0 eV": 0.48, "−0.3 to 0 eV": 0.41, "0 to 0.3 eV": 0.63, "0 to 1.5 eV": 0.58}, "shares_at_the_fermi_level_percent": {"Te 5p": 54, "Ni 3d": 25, "Sb 5p": 12, "Te 5s": 3, "Sb 5s": 2, "the rest": 4}, "states_at_the_fermi_level_per_eV_per_atom_of_its_element": {"Ni 3d": 0.64, "Sb 5s": 0.042, "Sb 5p": 0.3, "Te 5s": 0.028, "Te 5p": 0.46}}, "ground_state": {"method": "r²SCAN+rVV10", "program": "our DFT code", "energy_above_hull_meV_per_atom": 100, "magnetic_order": "none"}, "notes_on_the_results": {"notes": ["Part of Sb 5p lies far down, among the s bands, which pull its lower mark down to −9.1 eV, so that isn't given as a value.", "Within 1.5 eV of the Fermi level the density of states, per eV and atom and averaged over about 0.1 eV, is highest (0.85) at the lower end of that range. Within 1.5 eV of the Fermi level it is lowest (0.33) at −0.55 eV."]}, "run_times": {"this_property": ["Our DFT code, r²SCAN+rVV10 single point with density of states (10 atoms, 300 k-points, 1,944-point k-mesh for the density of states): 64 s on 16 vCPUs (AMD EPYC)."]}}